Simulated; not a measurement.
{"formula": "SrIrGa5", "space_group": "P4/mmm", "property": "relaxed structure and formation energy", "method": {"name": "r²SCAN", "program": "dft", "known_error": "On alloys and other crystals with few anions or none in our tests, it missed measured formation enthalpies by 0.05 eV per atom and volumes by 1.5% on average. Its competing phases and elements may have used any of our builds. Put on one zero, their energies agreed within 0.13 meV per atom in nine of ten, but about one magnetic run in fifty ended in another state."}, "notes": ["A learned potential took the relaxation's first steps, and DFT finished it. No distortion of lower symmetry was looked for, except any that an order of spins or orbitals brings, so the crystal may be unstable against one.", "The values with spin–orbit coupling rest on a further run, with no atom moved. All the others leave it out.", "The hull is built from a list of measured and predicted phases of these elements, in the same method. Most of those were relaxed by a learned potential and then loosely by DFT, which in a few left the potential's cell as it was.", "In our tests the cohesive energies of 22 transition metals missed by 0.4 eV per atom on average, and a compound carries its elements' errors in proportion.", "The states at the Fermi level are averaged over about 0.1 eV.", "A label such as Ga1 counts that element's sites, in the structure's order.", "The formation energy is relative to fcc Sr (ferromagnetic in r²SCAN, unlike the real metal; the moments lower that metal by about 8 meV per Sr atom), fcc Ir and α-Ga.", "Our list of phases has no other structure of this formula, so none was compared."], "structure": {"cell": {"a": 4.415, "c": 7.008}, "sites": [["Sr", "1a", 0, 0, 0], ["Ir", "1b", 0, 0, 0.5], ["Ga", "1c", 0.5, 0.5, 0], ["Ga", "4i", 0, 0.5, 0.3116]], "relaxed_in": "r²SCAN", "before_relaxation": {"source": "a calculated one from the Alexandria database", "space_group": "P4/mmm", "cell": {"a": 4.453, "c": 7.092}, "sites": [["Sr", "1a", 0, 0, 0], ["Ir", "1b", 0, 0, 0.5], ["Ga", "1c", 0.5, 0.5, 0], ["Ga", "4i", 0, 0.5, 0.3107]]}}, "values": {"formation_energy_eV_per_atom": -0.4, "energy_above_hull_meV_per_atom": 125, "cohesive_energy_eV_per_atom": 3.7, "band_gap_eV": 0.0, "states_at_fermi_level_per_eV_per_atom": 0.28, "unenhanced_sommerfeld_coefficient_mJ_per_K2_per_mol_of_atoms": 0.66, "density_g_per_cm3": 7.64, "volume_Å3_per_atom": 19.51, "magnetic_order": "none", "formation_energy_with_spin_orbit_eV_per_atom": -0.397, "band_gap_with_spin_orbit_eV": 0.0, "states_at_fermi_level_with_spin_orbit_per_eV_per_atom": 0.29, "dimensions_of_bonding": 3, "is_polar": false, "nearest_neighbours_Å": {"Ir–Ga": 2.57, "Ga–Ga": 2.64, "Sr–Ga": 3.11}, "neighbours": {"Sr": "12 Ga (8 at 3.11 and 4 at 3.12 Å)", "Ir": "8 Ga at 2.57 Å [cube]", "Ga1": "8 Ga at 3.11 Å and 4 Sr at 3.12 Å [cuboctahedron]", "Ga2": "2 Ir at 2.57 Å, 7 Ga (1 at 2.64, 2 at 3.11 and 4 at 3.12 Å) and 2 Sr at 3.11 Å"}, "shortest_distances_of_other_pairs_Å": {"Sr–Ir": 3.5}, "lowest_mixture_of_other_formulas": [{"formula": "Sr2Ir3Ga9", "space_group": "C2/c", "share_of_atoms": 0.435, "formation_energy_eV_per_atom": -0.584, "structure_is_from": "Alexandria"}, {"formula": "SrGa4", "space_group": "I4/mmm", "share_of_atoms": 0.404, "formation_energy_eV_per_atom": -0.479, "structure_is_from": "the Materials Project"}, {"formula": "Ir4Ga9", "space_group": "I4_1/acd", "share_of_atoms": 0.162, "formation_energy_eV_per_atom": -0.486, "structure_is_by_analogy": true}], "energy_above_that_mixture_meV_per_atom": 125}, "notes_on_the_results": {"notes": ["No lower state came from starting with parallel or opposed spins."]}, "run_times": {"relaxation_and_ground_state": ["The learned potential PET-MAD, first guess at the structure, which DFT may not use (7 atoms): 12 s on 4 vCPUs (AMD EPYC).", "r²SCAN single point, 8 runs: from 10 s (7 atoms, 256 k-points, light settings) to 29 s (14 atoms, 128 k-points, spin-polarised, light settings) on 4 vCPUs (Intel Xeon), summing to 2.5 min.", "r²SCAN single point (14 atoms, 128 k-points, spin-polarised, light settings): 13 s on 16 vCPUs (Intel Xeon).", "r²SCAN relaxation (7 atoms, 294 k-points, 5 steps): 22 s on 4 vCPUs (Intel Xeon).", "r²SCAN relaxation (7 atoms, 640 k-points, 4 steps): 8 s on 16 vCPUs (Intel Xeon).", "r²SCAN single point with band energies (7 atoms, 384 k-points, bands at 165 k-points): 24 s on 4 vCPUs (Intel Xeon).", "r²SCAN single point with density of states (7 atoms, 128 k-points, 1,024-point k-mesh for the density of states): 22 s on 4 vCPUs (Intel Xeon).", "r²SCAN+SOC single point with density of states (7 atoms, 128 k-points, 1,024-point k-mesh for the density of states): 18 s on 16 vCPUs (AMD EPYC).", "Together these used 26 vCPU-minutes."]}}